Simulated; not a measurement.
{"material": "amorphous SiO₂/largely crystalline HfO₂ with an oxide layer of Ag, at 10.9×10¹⁴ cations/cm²", "family": "thinner and thicker dipole layers between amorphous silica and largely crystalline hafnia", "design": {"dopant": "Ag", "codopant": null, "share": 50, "cations": 12}, "added_cations_1e14_per_cm2": {"Ag": 10.88}, "method": "Learned potentials made this structure. NEP89 quenched the two films, and PET-MAD relaxed them, and then, with every mass set to 25 u, melted the middle of the stack at 5000 K, held it at 3200 K for 4.5 ps, cooled it to 1400 K in 9 ps and then to 100 K, and relaxed it. r²SCAN at 500 eV (PAW, Γ point, dipole correction) then relaxed it for up to 12 steps, towards 0.12 eV/Å. Atoms tagged 0 stayed where the potentials put them, and those tagged 2 moved as one body. The undoped stacks' and crystalline oxides' values were calculated beforehand in the DFT code, with the same PAW files. A threshold shift is the vacuum step of a blank, which is the same stack with a layer of HfO₂, less this stack's. The blank's layer has as many cations as this one. What HSE06 adds to the blank is taken from a blank with eight. No cell was tested for whether bonds still join the silica to the hafnia.", "check_against_measurements": "At this dose the method failed its check. With La, Al and Y, mean shifts from the blank were 0.37 V off, where predicting no shift gives 0.29, though the three came out in the measured order. From the stack with no layer, which wasn't the check's zero, they were 0.20 V off. The measured values were interpolated or scaled from other doses, and the other elements and quantities are unchecked at this one. No measured shift was compared for Ag.", "limits": "There is no silicon channel, gate metal or fixed charge, and the layer was put at the interface by hand. The potentials have no explicit long-range electrostatics. PET-MAD's energies favour large dipoles more than r²SCAN's do, so it probably exaggerates differences between layers. The slab's free faces can set its gap. The melt's height is fixed by an assumed volume for each oxide, which the added thickness mostly repeats.", "note": "This is one small glass. Its step scatters from glass to glass by 0.6 to 1.2 V, depending on the layer, so only the mean of many is a prediction. A state's shares are as the DFT code divides it among the atoms, and another division would give other shares.", "zero_of_the_shifts": "The blank only adds HfO₂ to HfO₂, which should shift nothing, yet its vacuum step lies 0.41 ± 0.05 V from that of the stack with no layer, for an unknown cause. So the zero of these shifts is unsure by about that much, and those from the blank were mostly more negative than the measured ones.", "threshold_shift_of_all_cells_V": {"mean": -1.134, "standard_error": 0.082, "cells": 111, "mean_from_the_stack_with_no_layer": -0.73}, "left_out_of_the_mean_because": "the gap was under 0.2 eV", "r2SCAN": {"vacuum_step_hafnia_less_silica_eV": -0.377, "slab_gap_eV": 0.006, "highest_filled_state_shares": {"O": 0.57, "Si": 0.0, "Hf": 0.03, "Ag": 0.39}, "lowest_empty_state_shares": {"O": 0.38, "Si": 0.02, "Hf": 0.01, "Ag": 0.59}, "threshold_shift_V": -0.184, "largest_force_left_eV_per_angstrom": 0.095, "dopants": {"Ag": {"effective_coordination_number": 2.6, "oxygen_bond_angstrom": 2.269, "share_of_its_oxygens_on_Si": 0.62, "share_of_its_oxygens_on_Hf": 0.69}}, "Si_O_Si_bridges": 40, "oxygens_on_one_Si": 16, "O_O_bonds": 0}, "structure_from_the_learned_potentials": {"cell_angstrom": [10.5, 10.5, 30.0], "elements": "O O Si Si Si O O O Si O O Si O O Si O Si O Si Si O O O O O Si O Si O O O O Si O Si Si O O Si O O O O Si O O O O O O Si O O Si O O O O O O Si O Si O Si Si O O O Si Si O O O O O O O Hf O O Hf O Hf O Hf Hf O Hf O Hf Hf O O Hf O O O Hf O O O O O O Hf O O Hf O O Hf O O Hf O Hf O Hf O Hf Hf Hf O Hf O Hf O O O Hf O O O O O O O O O Hf O O Hf Ag O Ag O Ag Ag Ag O Ag O Ag Ag O Ag Ag Ag O Ag", "tags": "111000111001100110111010000111100000001000100111101011110011111010111000221111211121221112211211222122211221112111112111122122111212121122111112111111111111111111", "positions_angstrom": [[4.942, 6.85, 9.85], [8.868, 0.29, 11.296], [0.978, 6.823, 11.299], [5.177, 0.056, 7.12], [10.236, 8.836, 7.506], [8.065, 0.122, 8.819], [6.622, 4.194, 13.299], [1.738, 0.116, 10.712], [7.435, 0.429, 12.151], [1.141, 4.42, 7.899], [4.697, 5.555, 5.939], [2.865, 10.186, 14.748], [6.796, 10.295, 15.588], [2.021, 5.082, 5.535], [1.091, 3.98, 6.333], [1.949, 8.12, 11.567], [1.095, 5.789, 17.345], [6.965, 6.523, 7.083], [8.886, 9.829, 9.946], [4.852, 5.289, 9.671], [1.152, 6.326, 9.744], [5.476, 10.496, 8.683], [8.218, 6.486, 9.519], [4.266, 1.364, 6.721], [8.49, 2.088, 7.09], [3.159, 6.142, 6.065], [2.283, 10.496, 5.749], [4.968, 0.338, 10.19], [1.502, 2.704, 10.294], [1.65, 0.388, 15.565], [5.648, 4.535, 10.916], [9.384, 10.019, 6.71], [2.674, 8.983, 6.263], [4.204, 9.258, 6.84], [2.622, 1.268, 6.733], [8.585, 3.684, 6.746], [8.774, 4.814, 7.927], [2.877, 6.382, 7.652], [2.286, 1.402, 9.859], [6.706, 0.15, 6.514], [2.934, 7.616, 5.381], [1.292, 8.655, 7.095], [8.161, 8.149, 14.77], [8.154, 0.487, 7.241], [1.854, 2.555, 6.155], [7.93, 8.67, 10.583], [3.27, 4.767, 9.603], [4.127, 9.624, 10.967], [8.677, 3.37, 14.833], [9.471, 7.399, 7.313], [7.274, 2.934, 14.127], [7.084, 4.106, 6.156], [8.337, 4.043, 11.349], [6.814, 9.035, 14.573], [6.245, 0.719, 11.088], [7.362, 6.391, 11.958], [10.009, 3.853, 5.9], [5.543, 4.683, 8.303], [4.903, 3.054, 17.662], [9.905, 7.258, 11.468], [8.388, 7.161, 10.943], [6.13, 2.546, 15.188], [2.595, 9.595, 11.616], [2.164, 1.002, 8.293], [6.996, 4.739, 11.796], [2.068, 5.464, 8.716], [2.66, 10.18, 13.125], [3.895, 1.556, 10.169], [6.908, 9.63, 13.021], [8.352, 6.4, 7.945], [6.032, 5.204, 6.829], [10.206, 9.215, 9.086], [9.509, 3.269, 22.974], [2.003, 10.13, 22.355], [4.547, 0.711, 20.495], [10.245, 1.711, 16.645], [0.23, 4.752, 16.452], [2.184, 1.599, 20.774], [3.446, 8.53, 22.804], [2.501, 6.056, 16.526], [7.326, 4.699, 20.567], [3.986, 7.413, 16.017], [10.088, 8.613, 24.619], [6.069, 3.698, 21.868], [2.034, 1.535, 24.28], [3.215, 1.493, 22.617], [4.227, 9.67, 19.024], [5.084, 5.67, 21.778], [3.681, 2.424, 19.387], [4.263, 3.312, 22.77], [8.821, 1.35, 22.77], [8.873, 1.438, 19.392], [5.847, 8.788, 20.034], [6.945, 4.686, 23.515], [6.07, 10.284, 21.634], [3.6, 0.899, 17.817], [9.9, 6.963, 22.733], [7.347, 7.676, 24.545], [6.071, 6.55, 23.594], [5.893, 10.434, 18.035], [10.014, 10.105, 22.479], [1.639, 3.485, 22.481], [2.115, 8.581, 24.434], [6.905, 1.997, 22.35], [7.731, 0.286, 20.508], [0.76, 6.856, 24.194], [1.857, 6.745, 22.495], [5.447, 3.066, 20.099], [6.356, 6.825, 20.365], [2.901, 4.126, 20.374], [2.026, 4.96, 24.503], [1.416, 0.841, 17.592], [9.776, 3.325, 18.885], [1.767, 2.591, 18.476], [5.397, 1.227, 16.653], [0.216, 7.14, 17.691], [8.854, 5.173, 22.735], [5.485, 5.842, 18.87], [0.886, 3.463, 20.296], [1.246, 5.685, 12.393], [10.025, 6.591, 19.679], [3.158, 5.106, 22.795], [0.646, 3.318, 24.175], [4.246, 8.144, 17.7], [8.516, 8.473, 23.14], [10.03, 1.353, 24.462], [1.184, 9.836, 20.497], [10.107, 5.041, 21.021], [9.906, 1.936, 21.028], [7.514, 10.266, 23.138], [9.21, 3.485, 16.925], [10.05, 5.144, 24.515], [4.219, 0.456, 15.156], [5.531, 8.321, 22.357], [7.583, 6.87, 22.097], [0.184, 8.197, 20.451], [4.076, 6.696, 23.855], [4.442, 10.454, 23.042], [3.123, 8.626, 20.74], [7.61, 2.307, 17.948], [6.417, 4.086, 18.59], [7.71, 4.824, 17.202], [2.115, 9.743, 18.726], [0.822, 10.203, 24.068], [3.217, 6.418, 19.842], [1.136, 5.331, 18.922], [10.054, 4.303, 13.174], [8.142, 7.136, 19.364], [7.663, 6.385, 15.863], [8.719, 0.458, 16.028], [5.426, 7.821, 11.716], [5.546, 8.007, 14.82], [4.025, 3.04, 14.356], [10.4, 0.237, 18.945], [1.29, 2.453, 14.674], [2.09, 5.04, 14.45], [7.632, 1.673, 13.146], [9.65, 8.256, 16.276], [7.565, 9.026, 18.238], [2.264, 3.47, 12.23], [2.771, 8.619, 15.182], [10.013, 3.228, 10.509]]}, "structure_after_r2SCAN": {"cell_angstrom": [10.5, 10.5, 30.0], "elements": "O O Si Si Si O O O Si O O Si O O Si O Si O Si Si O O O O O Si O Si O O O O Si O Si Si O O Si O O O O Si O O O O O O Si O O Si O O O O O O Si O Si O Si Si O O O Si Si O O O O O O O Hf O O Hf O Hf O Hf Hf O Hf O Hf Hf O O Hf O O O Hf O O O O O O Hf O O Hf O O Hf O O Hf O Hf O Hf O Hf Hf Hf O Hf O Hf O O O Hf O O O O O O O O O Hf O O Hf Ag O Ag O Ag Ag Ag O Ag O Ag Ag O Ag Ag Ag O Ag", "tags": "111000111001100110111010000111100000001000100111101011110011111010111000221111211121221112211211222122211221112111112111122122111212121122111112111111111111111111", "positions_angstrom": [[4.941, 6.877, 9.834], [8.95, 0.368, 11.221], [1.04, 6.818, 11.29], [5.177, 0.056, 7.12], [10.236, 8.836, 7.506], [8.065, 0.122, 8.819], [6.753, 4.274, 13.253], [1.766, 0.084, 10.672], [7.518, 0.518, 12.06], [1.141, 4.42, 7.899], [4.697, 5.555, 5.939], [3.171, 10.196, 14.606], [7.092, 10.326, 15.48], [2.021, 5.082, 5.535], [1.091, 3.98, 6.333], [2.006, 8.112, 11.545], [1.463, 5.858, 17.159], [6.965, 6.523, 7.083], [8.925, 9.855, 9.927], [4.861, 5.305, 9.662], [1.161, 6.328, 9.738], [5.476, 10.496, 8.683], [8.218, 6.534, 9.511], [4.266, 1.364, 6.721], [8.49, 2.088, 7.09], [3.159, 6.142, 6.065], [2.283, 10.496, 5.749], [4.998, 0.365, 10.176], [1.503, 2.69, 10.267], [1.98, 0.414, 15.427], [5.654, 4.59, 10.927], [9.384, 10.019, 6.71], [2.674, 8.983, 6.263], [4.204, 9.258, 6.84], [2.622, 1.268, 6.733], [8.585, 3.684, 6.746], [8.774, 4.814, 7.927], [2.877, 6.382, 7.652], [2.291, 1.391, 9.851], [6.706, 0.15, 6.514], [2.934, 7.616, 5.381], [1.292, 8.655, 7.095], [8.519, 8.269, 14.56], [8.154, 0.487, 7.241], [1.854, 2.555, 6.155], [8.014, 8.701, 10.614], [3.277, 4.781, 9.62], [4.189, 9.6, 10.89], [8.909, 3.433, 14.661], [9.471, 7.399, 7.313], [7.474, 3.019, 14.016], [7.084, 4.106, 6.156], [8.387, 4.19, 11.214], [7.118, 9.079, 14.443], [6.28, 0.785, 11.046], [7.376, 6.46, 11.936], [10.009, 3.853, 5.9], [5.543, 4.683, 8.303], [5.237, 3.099, 17.469], [9.962, 7.197, 11.495], [8.454, 7.183, 10.938], [6.373, 2.608, 15.094], [2.663, 9.579, 11.548], [2.164, 1.002, 8.293], [7.046, 4.815, 11.742], [2.068, 5.464, 8.716], [2.812, 10.209, 13.021], [3.898, 1.563, 10.181], [7.042, 9.713, 12.922], [8.352, 6.4, 7.945], [6.032, 5.204, 6.829], [10.206, 9.215, 9.086], [9.943, 3.315, 22.747], [2.437, 10.176, 22.128], [4.934, 0.778, 20.321], [10.585, 1.795, 16.412], [0.584, 4.857, 16.237], [2.566, 1.662, 20.549], [3.88, 8.576, 22.576], [2.896, 6.066, 16.379], [7.707, 4.77, 20.289], [4.368, 7.427, 15.889], [10.522, 8.66, 24.391], [6.487, 3.741, 21.646], [2.468, 1.581, 24.053], [3.649, 1.539, 22.39], [4.531, 9.733, 18.889], [5.514, 5.715, 21.546], [4.062, 2.502, 19.182], [4.697, 3.358, 22.542], [9.254, 1.397, 22.542], [9.231, 1.519, 19.171], [6.257, 8.814, 19.823], [7.378, 4.732, 23.287], [6.501, 10.351, 21.437], [3.953, 0.932, 17.623], [10.334, 7.01, 22.505], [7.78, 7.722, 24.318], [6.505, 6.596, 23.366], [6.267, 10.527, 17.927], [10.448, 10.151, 22.251], [2.072, 3.532, 22.253], [2.549, 8.627, 24.206], [7.336, 2.03, 22.073], [8.145, 0.298, 20.261], [1.194, 6.902, 23.966], [2.291, 6.791, 22.268], [5.838, 3.12, 19.884], [6.76, 6.81, 20.149], [3.305, 4.2, 20.16], [2.46, 5.007, 24.276], [1.764, 0.931, 17.411], [10.143, 3.396, 18.676], [2.142, 2.681, 18.261], [5.707, 1.245, 16.478], [0.611, 7.226, 17.494], [9.288, 5.219, 22.507], [5.865, 5.917, 18.612], [1.272, 3.53, 20.092], [1.388, 5.688, 12.375], [10.426, 6.678, 19.475], [3.591, 5.152, 22.567], [1.08, 3.364, 23.947], [4.633, 8.272, 17.505], [8.95, 8.519, 22.913], [10.464, 1.399, 24.234], [1.486, 9.978, 20.327], [10.497, 5.098, 20.788], [10.325, 1.958, 20.794], [7.947, 10.312, 22.91], [9.574, 3.57, 16.739], [10.484, 5.19, 24.288], [4.53, 0.505, 14.925], [5.964, 8.367, 22.129], [8.013, 6.917, 21.859], [0.584, 8.279, 20.24], [4.51, 6.743, 23.628], [4.876, 10.5, 22.814], [3.567, 8.678, 20.518], [7.975, 2.388, 17.73], [6.77, 4.134, 18.352], [8.082, 4.912, 16.997], [2.448, 9.846, 18.576], [1.256, 10.249, 23.84], [3.594, 6.486, 19.636], [1.513, 5.389, 18.725], [10.253, 4.335, 13.123], [8.538, 7.226, 19.109], [8.014, 6.442, 15.616], [9.039, 0.497, 15.884], [5.499, 7.848, 11.664], [5.898, 7.994, 14.668], [4.223, 2.936, 14.147], [10.733, 0.317, 18.708], [1.422, 2.38, 14.352], [2.364, 5.009, 14.368], [7.764, 1.786, 13.0], [9.924, 8.328, 16.161], [7.785, 9.066, 18.154], [2.56, 3.62, 12.01], [3.156, 8.628, 15.03], [10.044, 3.235, 10.541]]}, "run_times": ["melt and quench of 2 cells with the learned potential PET-MAD, 64 runs (162 atoms): 2,714 to 6,648 s each on 4 vCPUs (AMD EPYC, Intel Xeon).", "r²SCAN relaxation, 126 runs (162 atoms): 126 to 1,139 s each on 16 vCPUs (AMD EPYC, Intel Xeon).", "HSE06 single point, 3 runs (162 atoms): 479 to 527 s each on 16 vCPUs (AMD EPYC)."]}